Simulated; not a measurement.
{"formula": "MgMo3S4", "space_group": "P-1", "property": "elastic stiffness", "method": {"name": "r²SCAN, from the stresses under strains of about 1% with the atoms relaxed, at 0 K", "program": "dft", "known_error": "In our tests of r²SCAN on semiconductors and insulators without moments, the bulk modulus was typically 6% from the measured one (167 crystals), and the shear modulus 4%, mostly too high (57)."}, "notes": ["The constants are the independent ones, in Voigt's notation, with x along a and y in the plane of a and b.", "The first three moduli are a polycrystal's, as Hill's means of Reuss's and Voigt's bounds, and they give the sound speeds and the Debye temperature. The hydrostatic bulk modulus is a single crystal's, in the limit of zero pressure. The minimum conductivity is Cahill's estimate of what vibrations alone would carry in the same solid fully disordered, at high temperature, and isn't the crystal's.", "An elastically stable crystal can still have unstable vibrations.", "The remaining notes are on the crystal's structure and ground state.", "The gap in r²SCAN is typically 20 to 30% too narrow, by our tests."], "caution": "The crystal's structure or ground state is in some doubt; see the notes after the results.", "values": {"bulk_modulus_GPa": 93.0, "shear_modulus_GPa": 50.1, "young_modulus_GPa": 127, "poisson_ratio": 0.27, "elastically_stable": true, "elastic_constants_GPa": {"C11": 190, "C12": 41.6, "C13": 59.5, "C22": 166, "C23": 39.2, "C33": 213, "C44": 34.9, "C55": 58.3, "C66": 33.4, "C14": -2.4, "C15": 15.8, "C16": -3.8, "C24": 0.8, "C25": 1.0, "C26": 0.5, "C34": -7.1, "C35": 10.0, "C36": 0.8, "C45": 2.0, "C46": 6.5, "C56": -4.6}, "density_g_per_cm3": 5.15, "hydrostatic_bulk_modulus_GPa": 91.5, "bulk_modulus_bounds_GPa": [91.5, 94.5], "shear_modulus_bounds_GPa": [46.2, 54.0], "universal_anisotropy_index": 0.87, "bulk_over_shear_modulus": 1.86, "young_moduli_along_x_y_z_GPa": [164, 154, 188], "linear_compressibilities_along_x_y_z_per_TPa": [3.49, 4.43, 3.0], "longitudinal_sound_speed_km_per_s": 5.57, "transverse_sound_speed_km_per_s": 3.12, "mean_sound_speed_km_per_s": 3.47, "debye_temperature_K": 396, "minimum_lattice_thermal_conductivity_W_per_m_K": 0.97}, "structure": {"cell": {"a": 6.691, "b": 6.627, "c": 6.571, "alpha": 98.09, "beta": 90.94, "gamma": 100.07}, "sites": [["Mg", "2i", 0.1026, 0.291, -0.0169], ["Mo", "2i", 0.2359, 0.0313, 0.4164], ["Mo", "2i", 0.3962, 0.7282, 0.5411], ["Mo", "2i", 0.4562, 0.0957, 0.7694], ["S", "2i", 0.1128, 0.8767, 0.7312], ["S", "2i", 0.2101, 0.673, 0.2027], ["S", "2i", 0.2894, 0.3616, 0.636], ["S", "2i", 0.402, 0.2061, 0.1441]], "relaxed_in": "r²SCAN", "starting_structure": "a calculated one from the Materials Project"}, "ground_state": {"method": "r²SCAN", "program": "dft", "energy_above_hull_meV_per_atom": 0, "magnetic_order": "none"}, "notes_on_the_results": {"notes": ["The remaining notes are on the crystal's structure and ground state.", "The crystal's relaxation moved far from the starting structure."]}, "run_times": {"this_property": ["r²SCAN relaxation in a fixed cell for the elastic constants, 8 runs (16 atoms, 80 k-points): from 3 s (4 steps) to 4 s (3 steps) on one H100 GPU, summing to 29 s.", "r²SCAN relaxation in a fixed cell for the elastic constants, 4 runs (16 atoms, 80 k-points): from 33 s (5 steps) to 1.7 min (6 steps) on 4 vCPUs, summing to 5.0 min.", "r²SCAN relaxation in a fixed cell for the elastic constants (16 atoms, 80 k-points, 6 steps): 28 s on 16 vCPUs (AMD EPYC).", "Together these used 27 vCPU-minutes and 29 s of an H100."]}}